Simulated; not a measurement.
{"formula": "TlCoVCl6", "space_group": "C2", "property": "band gap", "method": {"name": "HSE06, without phonons or spin–orbit coupling, but for the values that name the coupling", "program": "dft", "known_error": "In our tests on 44 magnetic insulators of 3d metals, HSE06 missed the measured gap, mostly an edge of absorption, by 0.7 eV on average, and was usually too wide."}, "notes": ["Whether the gap is direct is judged in the zone of the magnetic cell, which is twice as large as the crystal's primitive cell and folds its bands.", "Excitations within a partly filled d shell can absorb light far below this gap.", "That is with the moments along c, and is only an estimate, since a magnet's band edges may be other states in the two methods.", "The remaining notes are on the crystal's structure and ground state.", "r²SCAN+U+rVV10 can choose the wrong magnetic order, or give one to a crystal that really has none.", "With a U, an order of the d orbitals can distort a crystal far more than it really does."], "caution": "The crystal's structure or ground state is in some doubt; see the notes after the results.", "values": {"band_gap_eV": 2.74, "gap_type": "indirect", "least_direct_gap_eV": 2.78, "band_gap_with_spin_orbit_eV": 2.73, "sizes_of_the_largest_moments_within_atomic_spheres_μB": {"Co": 2.67, "V": 1.75}}, "structure": {"cell": {"a": 6.291, "b": 10.858, "c": 6.94, "beta": 90.89}, "sites": [["Tl", "2a", 0, 0, 0], ["Co", "2b", 0, 0.669, 0.5], ["V", "2b", 0, 0.3331, 0.5], ["Cl", "4c", 0.1199, 0.4988, 0.703], ["Cl", "4c", 0.1823, 0.1903, 0.7008], ["Cl", "4c", 0.1894, 0.8184, 0.6975]], "relaxed_in": "r²SCAN+U+rVV10 (U = 2.3 eV on Co and 1 eV on V)", "starting_structure": "a calculated one from the Alexandria database"}, "ground_state": {"method": "r²SCAN+U+rVV10", "program": "dft", "energy_above_hull_meV_per_atom": 35, "band_gap_eV": 1.5, "band_gap_with_spin_orbit_eV": 1.49, "magnetic_order": "antiferromagnetic", "kind_of_order_is_decided_in_this_method": false}, "notes_on_the_results": {"notes": ["The gap with spin–orbit coupling is HSE06's, less the 0.01 eV that the coupling takes from the gap in r²SCAN+U+rVV10 on this structure.", "The remaining notes are on the crystal's structure and ground state.", "The crystal's relaxation began in space group P312 with 9 atoms in the primitive cell, and didn't keep that symmetry.", "The magnetic order is undecided, since the lowest states are too close to rank with confidence.", "The gap depends on the order: in r²SCAN+U+rVV10 and on the same k-points, another state, with a net moment of 1.0 μB per formula unit, has a gap that is 0.18 eV narrower."]}, "run_times": {"this_property": ["HSE06 single point with band energies (18 atoms, 18 k-points, bands at 4 k-points, spin-polarised): 54 s on 16 vCPUs (Intel Xeon)."]}}